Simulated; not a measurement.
{"formula": "Tl3U2PuS6", "space_group": "C2/m", "property": "relaxed structure and formation energy", "method": {"name": "r²SCAN+rVV10", "program": "dft", "known_error": "On compounds of Pa to Cm in our tests, with or without rVV10, it missed over 50 measured formation enthalpies by 0.07 to 0.08 eV per atom and 147 volumes by 2.2% on average."}, "notes": ["A learned potential took the relaxation's first steps, and DFT finished it. No distortion of lower symmetry was looked for, except any that an order of spins or orbitals brings, so the crystal may be unstable against one.", "The values with spin–orbit coupling rest on a further run, with no atom moved and the spins started along c. All the others leave it out. With Pa to Cm we haven't tested the coupling's effect on the formation energy against measurement, and it can differ much between functionals and between programs.", "The hull is built from a list of measured and predicted phases of these elements, in the same method. Most of those were relaxed by a learned potential and then loosely by DFT, which in a few left the potential's cell as it was.", "In our tests the cohesive energies of Th to Cm missed by up to 1 eV per atom.", "Without spin–orbit coupling, which lowers free atoms of Tl, Pb, Bi and Po, the cohesive energy is too high.", "The density takes Pu's mass number as 244.", "A label such as Tl1 counts that element's sites, in the structure's order.", "Our list of phases has no other structure of this formula, so none was compared.", "A partly filled 5f shell has several states in r²SCAN, and a calculation can end in one that is up to 0.1 eV per atom above the lowest, with another gap and another ranking of the magnetic orders.", "The moments on uranium and plutonium are the spins alone, without the orbital moment, which opposes the spin and is usually as large or larger. The real moments on uranium and plutonium, and their order, may be quite different, or they may vanish. With five 5f electrons plutonium's real moment is about 1 μB at most, and with six it is zero, so a larger spin here doesn't mean a larger real moment.", "Uranium and plutonium have no stable isotopes, so this crystal is radioactive.", "r²SCAN+rVV10 can choose the wrong magnetic order, or give one to a crystal that really has none."], "structure": {"cell": {"a": 7.057, "b": 12.189, "c": 7.847, "beta": 107.21}, "sites": [["Tl", "2a", 0, 0, 0], ["Tl", "4g", 0, 0.3346, 0], ["U", "4h", 0, 0.167, 0.5], ["Pu", "2d", 0, 0.5, 0.5], ["S", "4i", 0.2311, 0, 0.7029], ["S", "8j", 0.2369, 0.3321, 0.7047]], "relaxed_in": "r²SCAN+rVV10", "before_relaxation": {"source": "a calculated one from the Alexandria database", "space_group": "C2/m", "cell": {"a": 7.02, "b": 12.156, "c": 7.9, "beta": 107.22}, "sites": [["Tl", "2a", 0, 0, 0], ["Tl", "4g", 0, 0.3352, 0], ["U", "4h", 0, 0.1669, 0.5], ["Pu", "2d", 0, 0.5, 0.5], ["S", "4i", 0.2241, 0, 0.6929], ["S", "8j", 0.2351, 0.3299, 0.6946]]}}, "values": {"formation_energy_eV_per_atom": -1.395, "energy_above_hull_meV_per_atom": 39, "cohesive_energy_eV_per_atom": 4.83, "band_gap_eV": 0.08, "gap_is_direct": false, "least_direct_gap_eV": 0.13, "density_g_per_cm3": 7.86, "volume_Å3_per_atom": 26.86, "magnetic_order": "antiferromagnetic", "kind_of_order_is_decided_in_this_method": true, "net_moment_μB_per_formula_unit": 0.0, "formation_energy_with_spin_orbit_eV_per_atom": -1.339, "band_gap_with_spin_orbit_eV": 0.09, "dimensions_of_bonding": 3, "is_polar": false, "nearest_neighbours_Å": {"U–S": 2.79, "Pu–S": 2.81, "Tl–S": 3.22}, "neighbours": {"Tl1": "6 S (2 at 3.22 and 4 at 3.23 Å) [TlS₆ octahedron, angles 78 to 102°]", "Tl2": "6 S (2 at 3.22, 2 at 3.23 and 2 at 3.24 Å) [TlS₆ octahedron, angles 78 to 103°]", "U": "6 S (4 at 2.79 and 2 at 2.80 Å) [US₆ octahedron, angles 86 to 93°]", "Pu": "6 S (2 at 2.81 and 4 at 2.82 Å) [PuS₆ octahedron, angles 86 to 94°]", "S1": "2 U at 2.79 Å, 1 Pu at 2.81 Å and 3 Tl (1 at 3.22 and 2 at 3.24 Å)", "S2": "2 U at 2.79 and 2.80 Å, 1 Pu at 2.82 Å and 3 Tl (1 at 3.22 and 2 at 3.23 Å)"}, "lowest_mixture_of_other_formulas": [{"formula": "Tl4US4", "space_group": "C2/m", "share_of_atoms": 0.375, "formation_energy_eV_per_atom": -0.938, "structure_is_from": "Alexandria"}, {"formula": "U2PuS5", "space_group": "Pna2_1", "share_of_atoms": 0.333, "formation_energy_eV_per_atom": -1.968, "structure_is_by_analogy": true}, {"formula": "UPuS3", "space_group": "Pnma", "share_of_atoms": 0.208, "formation_energy_eV_per_atom": -2.045, "structure_is_from": "Alexandria"}, {"formula": "Tl", "share_of_atoms": 0.083}], "energy_above_that_mixture_meV_per_atom": 39}, "notes_on_the_results": {"notes": ["Through its 6 S, each Tl shares edges with 6 Tl, 4 U and 2 Pu, and corners with 4 U and 2 Pu. Through its 6 S, U shares edges with 6 Tl, 3 U and 3 Pu, and corners with 6 Tl. Through its 6 S, Pu shares edges with 6 Tl and 6 U, and corners with 6 Tl.", "The formation energy is relative to hcp Tl, α-U, distorted δ-Pu (not its usual form, antiferromagnetic in r²SCAN+rVV10, unlike the real metal) and orthorhombic S₈.", "Its gap is called direct or indirect in the zone of the magnetic cell, which is twice as large as the crystal's primitive cell and folds its bands. r²SCAN puts the filled 5f levels of uranium and plutonium too high and the empty ones too low, so the real gap may be much wider than r²SCAN's.", "Spin–orbit coupling changes the gap by at most a third, and on average narrows the direct gaps by under a third of the least one, so the bands are taken not to be inverted by it.", "The search for the band edges with spin–orbit coupling has an SCF of its own, which ended 0.013 meV per atom below a first run's. So the values with the coupling are the search's. The two states lie too close to rank, and their gaps may differ."]}, "run_times": {"relaxation_and_ground_state": ["The learned potential PET-OMat, first guess at the structure, which DFT may not use (12 atoms): 7 s on 4 vCPUs (Intel Xeon).", "r²SCAN+rVV10 single point (12 atoms, 30 k-points, spin-polarised): 3.5 min on 4 vCPUs (Intel Xeon).", "r²SCAN+rVV10 single point, 16 runs (spin-polarised, light settings): from 2.2 min (24 atoms, 90 k-points) to 11 min (24 atoms, 80 k-points) on 16 vCPUs, summing to 77 min.", "r²SCAN+rVV10 single point, 2 runs (spin-polarised, light settings): 9.7 min (24 atoms, 90 k-points) and 44 min (48 atoms, 48 k-points) on 32 vCPUs (Intel Xeon).", "r²SCAN+rVV10 relaxation, 4 runs (spin-polarised): from 5.2 min (12 atoms, 294 k-points, 2 steps) to 19 min (24 atoms, 75 k-points, 4 steps) on 16 vCPUs, summing to 48 min.", "r²SCAN+rVV10 single point, with its SCF unconverged, 2 runs (spin-polarised, light settings): 8.4 min (24 atoms, 90 k-points) and 9.3 min (48 atoms, 48 k-points) on 16 vCPUs.", "r²SCAN+rVV10 single point with band energies, 5 runs (24 atoms, spin-polarised): from 9.7 min (24 k-points, bands at 13 k-points) to 14 min (147 k-points, bands at 80 k-points) on 16 vCPUs (Intel Xeon), summing to 61 min.", "r²SCAN+rVV10+SOC single point with band energies, 2 runs (24 atoms, 24 k-points): 21 min (bands at 13 k-points) and 2.0 h (with a search for the band edges over many further k-points) on 16 vCPUs.", "Together these used 120 vCPU-hours."]}}